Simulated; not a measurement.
{"fragment": "H", "formula": "H", "covered_by": "N(CH3)2*, 4 in the cell, or 3.7 a nm²", "face": "RuAl(100)", "about": "Part of a network of reactions for the thermal atomic layer deposition of RuAl on itself. The slab was cut from the crystal at rev-vdW-DF2's lattice (a = 2.993 Å), and is 8.8 Å thick, with its lowest 57% of atoms held and Al outermost. In rev-vdW-DF2 it had the lowest surface energy of 8 endings of 5 low-index faces that aren't polar, each in its smallest cell, at chemical potentials midway between those of the film's equilibria with its two neighbouring solids. In rev-vdW-DF2's tests of this slab with Cl, CO and an adatom, a finer k-mesh than the energies' moved an energy of adsorption by up to 0.02 eV (0.9%), a wider cell (where the site was the same) by 0.02 eV (0.9%), and more held layers by 0.02 eV (1.2%), where the percentages are of those energies' mean size.", "method": "Plane-wave PAW DFT in our DFT code. rev-vdW-DF2 made the structures and vibrations, from starts that learned potentials proposed, and r²SCAN+rVV10, optB88-vdW and RPBE are single points on those structures. optB88-vdW is close kin to rev-vdW-DF2, so their agreement shows little. RPBE has no dispersion, so it binds large fragments too weakly, to the slab and to each other. A star marks what is adsorbed. Energies are electronic, with no zero-point energy unless they say so. PET-MAD ran with D3 dispersion. The slab is Al48Ru36, with its lowest 48 atoms held, in a cell of 1.07 nm² by 25 Å, with a dipole correction. Its k-mesh is 2×2 shifted for structures and 3×3 for energies, which are extrapolated from a Gaussian smearing of 0.2 eV. Each energy had a search for lower electronic states. rev-vdW-DF2's also tested for a magnet, and the other methods have spin only where it found one. In a bond or a structure the slab's atoms are marked (s) and the layer's (l), and z is from the slab's highest atom under the layer alone. Atoms count as bonded within 1.22 times the sum of their covalent radii plus 0.1 Å, and hollows of different stacking aren't told apart. Wavenumbers are with the slab held still, so by the reduced mass the stretch of a bond to one of its atoms is too low, by up to about half where that atom is much the lighter. The layer is held still too, so the stretch of a heavy atom's bond to one of its light atoms can be several times too low. The layer's copies are spectators, and whatever the equation names is added to them. Every structure has that same count, which stay whole on the slab but are arranged anew, and its energy is taken against the layer alone, as its own search arranged it, which needn't be the lowest way. What is added can squeeze the spectators into the rest of a small cell, which can cost more than on a wide face at this coverage. Only a metal atom that is added, bare or in a complex, may bond to spectators, and not if one of its ligands is their like. Any other bond to one counts as another species, and so as another step. Whether such a layer would form, or last at a process's temperature, isn't tested here.", "the_layer_alone_in_rev-vdW-DF2": {"copies_by_their_bonds": {"N to 2 Al": 3, "N to 1 Al": 1}}, "known_errors": ["Against 9 binding energies of H, O and small molecules on Ru, Rh and Ir, derived from measurements, the mean absolute error was 0.33 eV (29% of the mean size) in rev-vdW-DF2, 0.49 (43%) in r²SCAN+rVV10, 0.33 (29%) in optB88-vdW and 0.29 (25%) in RPBE. In rev-vdW-DF2, all of them were too strong. RPBE's error is mostly that of NH₃ and two alkanes, which it binds too weakly or not at all. In rev-vdW-DF2, 7 differences between them of over 0.2 eV (0.61 on average) were 25% off, and 100% had the right sign. So rev-vdW-DF2 missed our pass mark (0.2 eV and 25%, with differences under 50% off and 85% right in sign). Trends between faces are barely tested. No measured case had a halogen, a precursor or a large ligand, or was on Mo or a compound.", "That check is of clean faces. Among spectators only two values were checked, water's binding among O on Ru and CO's barrier to burning among O on Rh (with 0.44 of a layer, against the measured 0.5), and the mean absolute error was 0.18 eV (20% of the mean size) in rev-vdW-DF2, 0.33 (37%) in r²SCAN+rVV10, 0.18 (21%) in optB88-vdW and 0.27 (30%) in RPBE. These are too few for a pass.", "A lower arrangement may exist. A fragment that is no step's reactant has seldom had such a start.", "Of 161 random states and tops on covered faces, a search twice as long from another seed found one lower by over 0.1 eV for 29 (18%), by 1.12 eV at most, and only a higher one for 25. It found one for 1 of the 2 that had none.", "In 14 random cases with no spin in the narrower cells, VASP's r²SCAN+rVV10 gave the saddles' heights over their two ends within 0.008 eV of this program's on average (1.0% of their mean size), and 0.04 eV at worst."], "search": "The learned potential PET-MAD relaxed 68 starts, and then 32 changes to the lowest. One more had DFT's state on the clean face, held while the spectators settled. Some were set aside, as a spectator broke up (4 starts); it bonded to a spectator (2 starts). Another learned potential relaxed the lowest again. DFT relaxed 6 of the proposed structures.", "reaction": "0.5 H2(g) → H*", "its_energy_eV": {"covered": {"rev-vdW-DF2": -0.22, "r²SCAN+rVV10": -0.35, "optB88-vdW": -0.18, "RPBE": -0.06, "range": "0.29 eV, 143% of their mean size (0.17 eV without RPBE)", "signs": "agree"}, "clean": {"rev-vdW-DF2": -0.19, "r²SCAN+rVV10": -0.1, "optB88-vdW": -0.25, "RPBE": -0.16}}, "rise_from_the_clean_face_eV": {"rev-vdW-DF2": -0.03, "r²SCAN+rVV10": -0.25, "optB88-vdW": 0.07, "RPBE": 0.1, "range": "0.35 eV, 311% of their mean size (0.32 eV without RPBE)", "signs": "differ"}, "in_rev-vdW-DF2": {"bonded": "H to 1 Ru", "bonded_on_the_clean_face": "H to 1 Al", "bonds_to_the_slab_Å": {"H1–Ru(s)": [1.67]}, "bader_charge_e": -0.34, "work_function_eV": {"the_layer_alone": 3.11, "with_it": 3.08}, "wavenumbers_cm-1": "377 434 1724", "to_the_nearest_spectators_Å": ["H1–N(l) 2.78", "H1–H(l) 3.05", "H1–N(l) 3.46"], "structure_Å": "H1 0.00 0.00 0.38; Ru(s) -0.04 -0.10 -1.29; N(l) 0.24 -2.33 1.87; H(l) -2.60 0.89 1.71; N(l) 2.87 1.57 1.48"}, "run_times": ["a search for a fragment's layers with the learned potential PET-MAD (156 atoms): 3,946 s on 16 vCPUs (AMD EPYC).", "anneals by molecular dynamics, and relaxations with a learned potential, and not DFT (120 atoms): 112 s on one shared H100.", "relaxations with a learned potential, and not DFT, 2 runs (120 to 121 atoms): 1 to 2 s each on one shared H100.", "rev-vdW-DF2 relaxation of a slab in our DFT code, 10 runs (120 to 121 atoms): 68 to 428 s each on 16 vCPUs (AMD EPYC, Intel Xeon).", "rev-vdW-DF2 single point on a slab in our DFT code, with a search for lower electronic states, 4 runs (120 to 121 atoms): 57 to 329 s each on 16 vCPUs (AMD EPYC, Intel Xeon).", "a search for a fragment's poses with the learned potential PET-MAD (85 atoms): 38 s on 16 vCPUs (AMD EPYC).", "a search for a fragment's poses among spectators with the learned potential PET-MAD (121 atoms): 480 s on 16 vCPUs (Intel Xeon).", "a search for spectators' places around a held fragment with the learned potential PET-MAD (121 atoms): 181 s on 16 vCPUs (AMD EPYC).", "r²SCAN+rVV10 single point on a slab in our DFT code, with a search for lower electronic states, 2 runs (120 to 121 atoms): 102 to 152 s each on 16 vCPUs (AMD EPYC).", "optB88-vdW single point on a slab in our DFT code, with a search for lower electronic states, 2 runs (120 to 121 atoms): 37 to 50 s each on 16 vCPUs (AMD EPYC).", "RPBE single point on a slab in our DFT code, with a search for lower electronic states, 2 runs (120 to 121 atoms): 30 to 31 s each on 16 vCPUs (AMD EPYC).", "rev-vdW-DF2 force constants of an adsorbate by finite differences in our DFT code (121 atoms): 114 s on 16 vCPUs (AMD EPYC)."]}